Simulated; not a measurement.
{"formula": "Ba3Al10TiO20", "space_group": "C2/m", "property": "electric field gradients and quadrupole couplings", "method": {"name": "r²SCAN", "program": "dft", "known_error": "In our tests on 74 crystals, 83 quadrupole couplings of various elements lay typically 10% from the measured ones, and within 25% four times in five, though small ones can be far off."}, "notes": ["The gradients are for atoms at rest. Vzz is the tensor's principal value of largest size. A coupling is the size of eQVzz/h, for the isotope's tabulated quadrupole moment Q (Stone, IAEA, INDC(NDS)-0833, 2021). A site's number counts its element's sites in the structure's order.", "The remaining notes are on the crystal's structure and ground state.", "In a wide-gap oxide of Ti, V, Nb, Ta, Mo or W, the gap in r²SCAN is typically 0 to 15% below the measured edge of absorption, by our tests."], "caution": "Some of these results are doubtful; see the notes after them.", "values": {"sites": {"Ba1": {"Vzz_1e21_V_per_m2": -15.4, "asymmetry": 0.52, "isotope": "137Ba", "quadrupole_coupling_size_MHz": 88.1, "highest_NQR_line_MHz": 46.1}, "Ba2": {"Vzz_1e21_V_per_m2": -11.6, "asymmetry": 0.46, "isotope": "137Ba", "quadrupole_coupling_size_MHz": 66.5, "highest_NQR_line_MHz": 34.4}, "Al1": {"Vzz_1e21_V_per_m2": -0.63, "asymmetry": 0.1, "Vzz_axis": "at 14° to its shortest bond (to O)", "isotope": "27Al", "quadrupole_coupling_size_MHz": 2.25, "highest_NQR_line_MHz": 0.673}, "Al2": {"Vzz_1e21_V_per_m2": -1.67, "asymmetry": 0.4, "Vzz_axis": "at 19° to its shortest bond (to O)", "isotope": "27Al", "quadrupole_coupling_size_MHz": 5.91, "highest_NQR_line_MHz": 1.72}, "Al3": {"Vzz_1e21_V_per_m2": 0.56, "asymmetry": 0.61, "Vzz_axis": "at 72° to its shortest bond (to O)", "isotope": "27Al", "quadrupole_coupling_size_MHz": 1.99, "highest_NQR_line_MHz": 0.561}, "Ti": {"Vzz_1e21_V_per_m2": -5.59, "asymmetry": 0.27, "isotope": "49Ti", "quadrupole_coupling_size_MHz": 33.4, "highest_NQR_line_MHz": 7.1}, "O1": {"Vzz_1e21_V_per_m2": 3.82, "asymmetry": 0.18, "isotope": "17O", "quadrupole_coupling_size_MHz": 2.36, "highest_NQR_line_MHz": 0.704}, "O2": {"Vzz_1e21_V_per_m2": 2.78, "asymmetry": 0.94, "isotope": "17O", "quadrupole_coupling_size_MHz": 1.72, "highest_NQR_line_MHz": 0.459}, "O3": {"Vzz_1e21_V_per_m2": 3.0, "asymmetry": 0.92, "isotope": "17O", "quadrupole_coupling_size_MHz": 1.86, "highest_NQR_line_MHz": 0.498}, "O4": {"Vzz_1e21_V_per_m2": -4.58, "asymmetry": 0.4, "isotope": "17O", "quadrupole_coupling_size_MHz": 2.84, "highest_NQR_line_MHz": 0.826}, "O5": {"Vzz_1e21_V_per_m2": 2.56, "asymmetry": 0.71, "isotope": "17O", "quadrupole_coupling_size_MHz": 1.58, "highest_NQR_line_MHz": 0.439}, "O6": {"Vzz_1e21_V_per_m2": 3.72, "asymmetry": 0.33, "isotope": "17O", "quadrupole_coupling_size_MHz": 2.3, "highest_NQR_line_MHz": 0.676}}}, "structure": {"cell": {"a": 15.604, "b": 11.39, "c": 4.982, "beta": 107.88}, "sites": [["Ba", "2a", 0, 0, 0], ["Ba", "4i", 0.2785, 0, 0.2514], ["Al", "4h", 0, 0.3637, 0.5], ["Al", "8j", 0.1366, 0.2863, 0.1637], ["Al", "8j", 0.1466, 0.1396, 0.6589], ["Ti", "2b", 0, 0.5, 0], ["O", "4i", 0.1061, 0, 0.5339], ["O", "4i", 0.4372, 0, 0.6066], ["O", "8j", 0.071, 0.3769, 0.8875], ["O", "8j", 0.0849, 0.2552, 0.4328], ["O", "8j", 0.1387, 0.1509, 0.0015], ["O", "8j", 0.2392, 0.3563, 0.3111]], "relaxed_in": "r²SCAN", "starting_structure": "a calculated one from the Materials Project"}, "ground_state": {"method": "r²SCAN", "program": "dft", "energy_above_hull_meV_per_atom": 9, "magnetic_order": "none"}, "notes_on_the_results": {"notes": ["By Löwdin's projections, Al1's p orbital along the axis of Vzz holds 0.42 electrons, and the two across it 0.41 each on average; Al2's p orbital along the axis of Vzz holds 0.42 electrons, and the two across it 0.40 each on average; Al3's p orbital along the axis of Vzz holds 0.41 electrons, and the two across it 0.40 each on average. These counts move charge from anions to cations, so they compare only between sites with like neighbours, and to about 0.03 electron. In our tests an imbalance of under 0.2 electron followed the gradient poorly.", "Where the asymmetry is near 1, Vzz's sign and axis say little."]}, "run_times": {"this_property": ["r²SCAN single point with electric field gradients (34 atoms, 96 k-points): 14 s on 16 vCPUs (AMD EPYC).", "r²SCAN single point (34 atoms, 96 k-points): 22 s on 16 vCPUs (AMD EPYC).", "Together these used 9.6 vCPU-minutes."]}}